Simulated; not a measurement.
{"title": "Diffusion of Fe through HfB₂, by Hf vacancies", "series": ["Fe in conducting borides, oxides and phosphides, on a metal's site", "Guests in HfB₂, on the Hf site"], "method": "Plane-wave PAW DFT in our DFT code, in a neutral periodic cell of the ideal crystal, of fixed size, at 0 K, with no zero-point energy or spin–orbit coupling. The learned potential PET-OMat-S 1.0 proposed starting structures, and gives none of the values. r²SCAN relaxed them with quicker settings: a 2×2×2 k-mesh, a smearing of 0.2 eV, coarser grids, larger cores for a host's late metals, and plane waves that fade out around 390 eV. r²SCAN's energies are single points at those structures, on a 5×5×5 mesh (interpolated from a coarser one) with that cutoff at 510 eV and a search for lower electronic and magnetic states, and are extrapolated from a smearing of 0.1 eV to none. PBEsol, RPBE and optB86b-vdW gave single points on the coarse mesh, with spin only where r²SCAN has moments and with those structures stretched to each one's own lattice, and take r²SCAN's correction for the mesh.", "search": "The potential found 14 forms and tried 131 paths between them. r²SCAN then made 24 relaxations, screened the saddles that could matter by single points, and made 13 climbing-image elastic bands, from bent starts. No saddle's vibrations were calculated. The search allows one vacancy, within 5.7 Å of the guest, and at most one host atom on a wrong site, so it leaves out clusters of vacancies. This is diffusion through the perfect lattice, while in a real film grain boundaries are often much faster.", "definitions": "The migration barrier is the highest saddle of the lowest path found on which the guest can travel without end, over the defect's lowest form. The pair has to travel as a whole, so the vacancy must also get round the guest, or leave it and come back. A binding energy is positive where the two attract. The activation energies are the highest saddle over the lone guest on its site, with and without the cost of making the vacancy, and hold at low temperature while few guests are paired. But where a vacancy costs less than the binding energy, most guests on these sites are paired in equilibrium, so the one with equilibrium vacancies counts from the pair, and equals the migration barrier. Clusters aren't allowed for. A guest that prefers another sort of site has to pay that difference too. A removed host atom goes to a reservoir at either of two limits. Each is where the host meets that pure element (hexagonal close-packed Hf; α-rhombohedral B) or, if that comes first, where the other element's vacancies cost nothing. Each method has its own limits, which are named as in r²SCAN. These are outer bounds, which ignore antisites, the host's other compounds and any that the guest would form. A relaxation volume is by how much the defect would swell the crystal at a fixed shape (which the bulk modulus also assumes), and directions are on the conventional cell's three axes.", "known_errors": "Against measurements, the main method's activation energies with equilibrium vacancies, taken at a pure element's chemical potential or midway between the two and not at these records' narrower limits, were 51% off on average (2.25 eV, and at worst 101% too high, for Mo in MoSi₂) for 10 cases in TiC, ZrC, NbC, NiAl, MoSi₂, TiSi₂, CoSi₂ and TiN, and 9 were too high. That misses our mark for the values. The other functionals erred alike. The cell's size and the search's limits explain a part. The rest, which wasn't tested, is probably that real samples are off stoichiometry, and diffuse by clusters of defects or along boundaries. So diffusion in a real film may be many decades faster. The barrier wasn't checked apart from the other terms. In tests, a final mesh 1.6 times as dense moved 9 barriers by 0.01 eV on average (0.4% of their size, and 0.03 eV at most), and 21 vacancies' formation energies by 0.03 eV on average (1.4% of their size, and 0.13 eV at most). Cells of twice the size moved 14 barriers by 0.09 eV on average (3.0% of their size, and 0.39 eV at most), and 12 vacancies' formation energies by 0.07 eV on average (2.3% of their size, and 0.29 eV at most). VASP in our DFT code's place moved 7 barriers by 0.01 eV on average (0.3% of their size, and 0.02 eV at most), and 4 vacancies' formation energies by 0.01 eV on average (0.3% of their size, and 0.02 eV at most). The search can miss a lower path or form. Of 53 routes that a test searched again, twice as hard and with other potentials, 4 ended with a saddle or a resting form over 0.1 eV lower, and 2 with one that much higher, by up to 23% of the barrier. Binding energies are less sure in proportion. The denser mesh moved 7 of them by 0.03 eV on average (9% of their size, and 0.06 eV at most), and the larger cells moved 10 by 0.04 eV (10%, and 0.14 eV at most).", "doubts": ["Some of these results are doubtful; see the notes after them."], "host": {"name": "HfB₂", "structure": "AlB₂ type", "space_group": "P6/mmm (191)", "r²SCAN lattice constants, Å": [3.137, 3.137, 3.479], "r²SCAN bulk modulus, GPa": 258, "supercell": "192 sites, at least 12.55 Å from their images", "formation energy, eV per atom": {"r²SCAN": -1.07, "PBEsol": -1.08, "RPBE": -0.98, "optB86b-vdW": -1.04}, "r²SCAN mean Bader charges, e": {"Hf": 1.7, "B": -0.85}, "r²SCAN chemical potentials, in eV from the pure elements'": {"Hf-rich": {"Hf": 0.0, "B": -1.6}, "B-rich": {"Hf": -3.21, "B": 0.0}}}, "values": {"migration barrier, eV": {"r²SCAN": 5.07, "PBEsol": 5.11, "RPBE": 4.78, "optB86b-vdW": 4.91}, "vacancy's formation energy, eV": {"against pure Hf": {"r²SCAN": 4.62, "PBEsol": 5.1, "RPBE": 4.33, "optB86b-vdW": 4.76}, "Hf-rich": {"r²SCAN": 4.62, "PBEsol": 5.1, "RPBE": 4.33, "optB86b-vdW": 4.76}, "B-rich": {"r²SCAN": 1.41, "PBEsol": 1.86, "RPBE": 1.4, "optB86b-vdW": 1.63}}, "activation energy with equilibrium vacancies, eV": {"Hf-rich": {"r²SCAN": 9.77, "PBEsol": 10.25, "RPBE": 9.16, "optB86b-vdW": 9.71}, "B-rich": {"r²SCAN": 6.56, "PBEsol": 7.02, "RPBE": 6.23, "optB86b-vdW": 6.58}}, "binding energy of the lowest pair, eV": {"r²SCAN": -0.08, "PBEsol": -0.04, "RPBE": -0.05, "optB86b-vdW": -0.04}, "activation energy at a fixed concentration of vacancies, eV": {"r²SCAN": 5.15, "PBEsol": 5.15, "RPBE": 4.83, "optB86b-vdW": 4.95}, "r²SCAN binding energy of a pair 5.43 Å apart, partly with the quicker settings, eV": -0.21, "the path's highest hop that moves the guest": {"in which": "the guest moves 2.92 Å", "its top over the lowest pair, eV": {"r²SCAN": 2.09, "PBEsol": 2.24, "RPBE": 1.98, "optB86b-vdW": 2.12}}, "directions": "That barrier is for travel within the (0 0 1) plane or any equivalent. No way in all three dimensions was established. A vacancy that goes further than 5.7 Å from the guest wasn't tried, and might open more directions at that barrier.", "agreement": "r²SCAN, PBEsol, RPBE and optB86b-vdW put the migration barrier from 4.78 to 5.11 eV, a spread of 7% of r²SCAN's value."}, "rates": {"about": "Each is log₁₀ of a rate in s⁻¹, as ν exp(−E/kT) with that functional's energy. ν is 3.8 THz, the frequency in a sine-shaped well of the limiting hop's r²SCAN height, length and mass. That leaves out the entropy and the number of equivalent hops, which can add two or more decades, and an error of 0.1 eV is 0.75 decades at 400 °C.", "one pair's passages over the highest saddle": {"100 °C": {"r²SCAN": -55.9, "PBEsol": -56.5, "RPBE": -52.0, "optB86b-vdW": -53.7}, "400 °C": {"r²SCAN": -25.4, "PBEsol": -25.7, "RPBE": -23.2, "optB86b-vdW": -24.2}, "800 °C": {"r²SCAN": -11.2, "PBEsol": -11.4, "RPBE": -9.9, "optB86b-vdW": -10.5}}}, "the lowest form, in r²SCAN": {"form": "The guest is on a site of Hf, 0.05 Å from its centre. Empty site: Hf (3.4 Å from the guest).", "guest's nearest atoms' distances, Å": {"B": [2.46, 2.46, 2.46, 2.46, 2.46, 2.46, 2.52, 2.52, 2.52, 2.52, 2.52, 2.53], "Hf": [3.11, 3.11, 3.11, 3.11, 3.11, 3.11]}, "guest's Bader charge, e": 0.89, "guest's Bader volume, Å³": 10.1, "guest's moment, μB": 3.13, "relaxation volume, Å³": -6.7, "atoms around the guest (x y z from it, Å)": "B -1.53 -0.88 -1.70; B 0.00 -1.77 -1.71; B -1.53 0.89 -1.71; B 1.54 0.89 -1.70; B 0.00 1.77 -1.71; B 1.54 -0.89 -1.71; B 0.00 -1.79 1.78; B -1.55 0.90 1.78; B 0.00 1.79 1.78; B -1.55 -0.90 1.78; B 1.55 -0.90 1.78; B 1.55 0.90 1.78; Hf -1.55 -2.69 0.05; Hf -3.11 0.00 0.04; Hf -1.55 2.69 0.04; Hf 1.56 -2.69 0.05; Hf 3.11 0.00 0.05; Hf 1.55 2.69 0.04"}, "the highest saddle, in r²SCAN": {"on a hop in which": "an atom of Hf moves 3.04 Å", "that atom's nearest atoms' distances, Å": {"B": [2.14, 2.14, 2.38, 2.39, 2.6, 2.6, 2.61, 2.62], "Fe": [2.57]}, "guest's nearest atoms' distances, Å": {"B": [2.26, 2.26, 2.37, 2.37, 2.38, 2.38, 2.67, 2.68, 2.68, 2.68], "Hf": [2.57, 2.79, 2.8]}, "guest's Bader charge, e": 0.53, "guest's Bader volume, Å³": 10.4, "guest's moment, μB": 2.74, "relaxation volume, Å³": 0.0, "atoms around the guest (x y z from it, Å)": "B -0.01 1.41 -1.76; B -0.01 1.41 1.77; B 1.52 0.48 -1.74; B 1.52 0.48 1.75; B -1.54 0.48 -1.74; B -1.54 0.48 1.75; Hf 0.01 -2.57 0.00; B 1.50 -1.35 -1.75; B 1.50 -1.35 1.76; B -1.52 -1.35 -1.74; B -1.52 -1.35 1.75; Hf 1.56 2.32 0.00; Hf -1.58 2.31 0.00; Hf 3.03 -0.47 0.00; B -0.01 -2.24 -2.11; Hf -3.04 -0.47 0.00; B -0.01 -2.24 2.12"}, "path": {"about": "Energies here are r²SCAN's with the quicker settings, over form A, which is the lowest with the final ones. These hops can be repeated without end, and each round advances the guest by 1.57 Å along [0 1 0] on average.", "forms": {"A": {"energy, eV": 0.0, "form": "The guest is on a site of Hf, 0.05 Å from its centre. Empty site: Hf (3.4 Å from the guest)."}, "B": {"energy, eV": 0.07, "form": "The guest is on a site of Hf, 0.11 Å from its centre. Empty site: Hf (3.0 Å from the guest)."}}, "hops": [{"from": "B", "to": "B", "in which": "an atom of Hf moves 3.04 Å", "top, eV": 5.05}, {"from": "B", "to": "B", "in which": "the guest moves 2.92 Å", "top, eV": 2.04}]}, "notes_on_the_results": {"doubts": ["In r²SCAN the guest and a vacancy on the Hf sites still repel by 0.21 eV when 5.43 Å apart. If that comes from the cell's size, that site's solution, binding and activation energies are off by up to as much.", "A host atom's hop limits the path, and atoms can take wrong sites well under its top. Cycles with two host atoms on wrong sites weren't tried, so the barrier is an upper bound."]}, "run_times": ["r²SCAN relaxation of the perfect supercell, in our DFT code (192 atoms): 156 s on 16 vCPUs (AMD EPYC).", "r²SCAN single points at the full cutoff, on the fine mesh with a search for lower electronic states, and on the coarse mesh, in our DFT code, 2 runs (191 to 192 atoms): 984 to 1,103 s each on 32 vCPUs (AMD EPYC).", "single points in PBEsol, RPBE, optB86b-vdW, in our DFT code, 2 runs (191 to 192 atoms): 510 to 593 s each on 8 vCPUs (AMD EPYC).", "relaxations of a reference crystal or molecule in each functional, in our DFT code, 8 runs (2 to 36 atoms): 9 to 60 s each on 8 vCPUs (AMD EPYC, Intel Xeon).", "a search for forms and paths with the learned potential PET-OMat-S 1.0, which only proposes structures (191 atoms): 2,853 s on 8 vCPUs (Intel Xeon).", "a stretch of the search for the lowest path, which is many r²SCAN relaxations and elastic bands, in our DFT code (191 atoms): 1,820 s on one H100.", "r²SCAN single points at the full cutoff, on the fine mesh with a search for lower electronic states, and on the coarse mesh, in our DFT code, 5 runs (191 to 192 atoms): 44 to 75 s each on one H100.", "single points in PBEsol, RPBE, optB86b-vdW, in our DFT code, 2 runs (191 to 192 atoms): 54 to 151 s each on one H100.", "a search for single sites' forms with the learned potential PET-OMat-S 1.0, which only proposes structures, 2 runs (191 to 192 atoms): 128 to 1,089 s each on 4 vCPUs (AMD EPYC).", "r²SCAN relaxations of one site, in our DFT code, 2 runs (191 to 192 atoms): 166 to 867 s each on 8 vCPUs (AMD EPYC, Intel Xeon 6975P-C)."]}